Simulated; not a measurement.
{"formula": "ZnSb", "space_group": "Pbca", "property": "band gap", "method": {"name": "HSE06, without phonons or spin–orbit coupling, but for the values that name the coupling", "program": "dft", "known_error": "In our tests on 27 semiconductors to which it gave under 1 eV, HSE06 missed the measured gap by 0.2 eV on average."}, "notes": ["HSE06's band edges were sought on its k-mesh, at points where the ground state's bands lie at or near their edges, and where its own levels pointed to a narrower gap. So a place that symmetry doesn't fix is usually taken from those bands, and is only rough.", "The change that spin–orbit coupling makes to the gap is from HSE06 made self-consistent with it.", "In our tests on 16 gaps under 4 eV, HSE06 with the coupling was 0.2 eV narrower than measured on average, and it can be 1 eV narrower in an ionic crystal.", "Coordinates of k are in the reciprocal axes of the conventional cell.", "The remaining notes are on the crystal's structure and ground state.", "A crystal with this formula and space group has been made, but this one began from another, predicted structure, and needn't have the same arrangement of atoms.", "The ground state's two gaps alone don't show whether spin–orbit coupling has inverted the bands."], "structure": {"cell": {"a": 6.41, "b": 8.239, "c": 7.627}, "sites": [["Zn", "8c", 0.0938, 0.1114, 0.0921], ["Sb", "8c", 0.1519, 0.1097, 0.432]], "relaxed_in": "r²SCAN+rVV10", "starting_structure": "a calculated one from the Open Quantum Materials Database"}, "values": {"band_gap_eV": 0.55, "gap_type": "indirect", "valence_top_at": "near k = (0.44, 0, 0)", "conduction_bottom_at": "near k = (0.33, 0, 0)", "least_direct_gap_eV": 0.68, "least_direct_gap_at": "near k = (0.35, 0, 0)", "band_gap_with_spin_orbit_eV": 0.44, "least_direct_gap_with_spin_orbit_eV": 0.57}, "measured": ["Measured: band gap 0.56 eV.", "Measured: band gap 0.5 eV (orthorhombic, indirect).", "Measured: band gap 0.53 eV (orthorhombic Pbca)."], "ground_state": {"method": "r²SCAN+rVV10", "program": "dft", "energy_above_hull_meV_per_atom": 0, "band_gap_eV": 0.24, "band_gap_with_spin_orbit_eV": 0.15, "magnetic_order": "none"}, "notes_on_the_results": {"notes": ["At their nearest, the two edges' k-points lie 0.11 Å⁻¹ apart."]}, "run_times": {"this_property": ["HSE06 single point with band energies, 4 runs (16 atoms, 54 k-points): from 25 s (bands at 5 k-points) to 34 s (bands at 7 k-points) on 32 vCPUs (AMD EPYC), summing to 2.0 min.", "HSE06 single point with band energies, 8 runs (16 atoms): from 18 s (12 k-points, bands at 6 k-points) to 41 s (3×3×3 k-mesh, bands at 12 k-points) on 16 vCPUs (AMD EPYC), summing to 3.9 min.", "HSE06+SOC single point with band energies, 4 runs (16 atoms, 3×3×3 k-mesh): from 2.2 min (bands at 2 k-points) to 4.0 min (bands at 12 k-points) on 32 vCPUs (AMD EPYC), summing to 13 min.", "Together these used 9.1 vCPU-hours."]}}